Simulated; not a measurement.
{"material": "amorphous Si₀.₇Y₀.₃O₁.₈₅ on GaAs", "family": "amorphous insulators on silicon, germanium and other cubic channels", "design": {"channel": "GaAs", "host": "Si", "guest": "Y", "share": 0.3, "nitrogen": 0}, "what": "one periodic stack of amorphous Si₀.₇Y₀.₃O₁.₈₅ and GaAs(001), with two interfaces", "formula": "Ga48Y14As40O99Si33", "method": "A stack is periodic, with two abrupt interfaces on GaAs(001), and has no native oxide, interlayer, hydrogen or fixed charge. Both of the channel's faces end in Ga. The insulator has just enough extra anions to take the electrons of the faces' cut bonds. The insulator was melted and quenched between the faces by the learned potential PET-MAD, with every mass set to 25 u, under restraints that keep the channel whole, its back bonds free of anions, the anions apart and the film unpolarised. Then r²SCAN relaxed it for up to about eight steps at one k-point, with the channel's inner planes held, and lined up the two sides by the potentials at their atoms. The insulator's edges are medians over 6 cells of the glass alone, which PET-MAD quenched and r²SCAN relaxed. They are from PBE0 with 1/ε∞ of exact exchange, in one snapshot of PET-MAD's zero-point and 300 K vibrations. The channel's edges are HSE06's at r²SCAN's lattice, with the valence edge raised as spin–orbit coupling raises r²SCAN's. The code is our DFT code, but for the channel's lattice and spin–orbit shift and the glass's ε∞, which are VASP's.", "check_against_measurements": {"summary": "This method failed its check, against internal photoemission from one group on 12 channels and photoemission from seven groups on silicon. Between channels, a change in the insulator's conduction edge over the channel's valence edge was 0.68 eV off (root mean square), where 0.5 was allowed and predicting no change gives 0.70. A change of insulator was 0.69 eV off for electrons, against 0.64, and 0.87 for holes, against 0.92. Without silica, both were about twice as far off as predicting no change. Against internal photoemission, the conduction edges of insulators other than silica lay 0.5 eV too low on silicon, on average, and 0.5 eV too high on germanium. Barriers for holes were 0.7 eV too high on average, and Al₂O₃'s and HfO₂'s on silicon 0.9 to 2.3 eV too high. Nine of the alloy channels weren't compared, SiGe among them. The channel's gap, which the barrier for electrons subtracts, is unchecked, as are the density, the permittivity and the bonds.", "properties": {}}, "caveats": ["The potential feels no long-range field, and it sets where the ions near the interface end up, and so the interface's dipole. Melting eight pairs again in r²SCAN moved their mean barriers by up to 0.7 eV, and the standard errors leave that out.", "A stack has a gap if r²SCAN gives it over 0.3 eV at its one k-point. The others are averaged in, and the mean is unsound if they are the majority.", "By our own rule, a cell is partly crystallised if its cations' strongest Bragg peak is over half a perfect crystal's. Glassy ones have 0.15 to 0.4 of it, and some lie between.", "The hybrid's gaps of these glasses can miss those of real films by about 2 eV either way. Silica's is 9.9 eV against a measured 8.9 (Afanas'ev and Stesmans, 2000)."], "this_stack": {"electron_barrier_ev": 3.03, "hole_barrier_ev": 3.549, "r2scan_gap_at_one_k_point_ev": 1.401}, "mean_of_all_stacks": {"electron_barrier_ev": 2.963, "hole_barrier_ev": 3.616, "percent_with_a_gap": 100.0}, "partly_crystallised": false, "strongest_bragg_peak_of_the_cations": 0.191, "mean_atom_of_the_channel_faces": {"bonds_to_insulator_anions": 2.0, "bonds_to_insulator_cations": 0.125, "bonds_along_the_face": 0.0, "share_with_under_four_bonds": 0.125}, "largest_force_left_ev_angstrom": 0.101, "quench_ps": 13.8, "structure_from_learned_potential": {"lattice_angstrom": [[11.336, 0.0, 0.0], [0.0, 11.336, 0.0], [0.0, 0.0, 32.22]], "sites_fractional": [["Ga", 0.9722, 0.9499, 0.4314], ["Ga", 0.2505, 0.2821, 0.4637], ["Ga", 0.9975, 0.5162, 0.4386], ["Ga", 0.2203, 0.7251, 0.4468], ["Ga", 0.4989, 0.008, 0.4315], ["Ga", 0.6997, 0.1965, 0.4334], ["Ga", 0.4676, 0.4837, 0.4444], ["Ga", 0.7499, 0.7522, 0.4356], ["As", 0.1308, 0.3735, 0.4029], ["As", 0.3654, 0.1419, 0.3969], ["As", 0.1369, 0.8692, 0.3955], ["As", 0.3618, 0.6211, 0.3988], ["As", 0.6148, 0.3716, 0.4004], ["As", 0.8736, 0.1181, 0.399], ["As", 0.6229, 0.8743, 0.3898], ["As", 0.87, 0.6214, 0.391], ["Ga", 0.0067, 0.2538, 0.3549], ["Ga", 0.2592, 0.0093, 0.3522], ["Ga", 0.0007, 0.747, 0.3509], ["Ga", 0.2452, 0.4944, 0.3532], ["Ga", 0.4945, 0.2457, 0.3516], ["Ga", 0.7478, 0.9977, 0.3492], ["Ga", 0.4938, 0.7461, 0.3518], ["Ga", 0.7447, 0.4934, 0.3519], ["As", 0.125, 0.125, 0.3079], ["As", 0.375, 0.375, 0.3079], ["As", 0.125, 0.625, 0.3079], ["As", 0.375, 0.875, 0.3079], ["As", 0.625, 0.125, 0.3079], ["As", 0.875, 0.375, 0.3079], ["As", 0.625, 0.625, 0.3079], ["As", 0.875, 0.875, 0.3079], ["Ga", 0.0, 0.0, 0.2639], ["Ga", 0.25, 0.25, 0.2639], ["Ga", 0.0, 0.5, 0.2639], ["Ga", 0.25, 0.75, 0.2639], ["Ga", 0.5, 0.0, 0.2639], ["Ga", 0.75, 0.25, 0.2639], ["Ga", 0.5, 0.5, 0.2639], ["Ga", 0.75, 0.75, 0.2639], ["As", 0.125, 0.375, 0.2199], ["As", 0.375, 0.125, 0.2199], ["As", 0.125, 0.875, 0.2199], ["As", 0.375, 0.625, 0.2199], ["As", 0.625, 0.375, 0.2199], ["As", 0.875, 0.125, 0.2199], ["As", 0.625, 0.875, 0.2199], ["As", 0.875, 0.625, 0.2199], ["Ga", 0.0, 0.25, 0.1759], ["Ga", 0.25, 0.0, 0.1759], ["Ga", 0.0, 0.75, 0.1759], ["Ga", 0.25, 0.5, 0.1759], ["Ga", 0.5, 0.25, 0.1759], ["Ga", 0.75, 0.0, 0.1759], ["Ga", 0.5, 0.75, 0.1759], ["Ga", 0.75, 0.5, 0.1759], ["As", 0.125, 0.125, 0.1319], ["As", 0.375, 0.375, 0.1319], ["As", 0.125, 0.625, 0.1319], ["As", 0.375, 0.875, 0.1319], ["As", 0.625, 0.125, 0.1319], ["As", 0.875, 0.375, 0.1319], ["As", 0.625, 0.625, 0.1319], ["As", 0.875, 0.875, 0.1319], ["Ga", 0.9948, 0.0033, 0.0909], ["Ga", 0.251, 0.2516, 0.0856], ["Ga", 0.007, 0.5026, 0.0846], ["Ga", 0.2461, 0.7541, 0.0869], ["Ga", 0.496, 0.0045, 0.0861], ["Ga", 0.7489, 0.2514, 0.092], ["Ga", 0.4961, 0.5062, 0.0883], ["Ga", 0.7553, 0.7504, 0.0852], ["As", 0.1445, 0.3828, 0.0367], ["As", 0.3667, 0.1267, 0.0377], ["As", 0.1155, 0.8837, 0.048], ["As", 0.3741, 0.627, 0.0386], ["As", 0.6306, 0.3796, 0.0509], ["As", 0.8766, 0.1359, 0.0497], ["As", 0.6432, 0.9045, 0.0428], ["As", 0.8806, 0.6195, 0.0386], ["Ga", 0.9978, 0.2549, 0.0034], ["Ga", 0.1933, 0.0337, 1.0], ["Ga", 0.9982, 0.7636, 0.9994], ["Ga", 0.3033, 0.4717, 0.986], ["Ga", 0.5155, 0.2566, 0.0056], ["Ga", 0.7428, 0.0661, 0.9959], ["Ga", 0.5355, 0.7485, 0.0132], ["Ga", 0.7788, 0.4561, 0.0018], ["O", 0.09, 0.4663, 0.6366], ["Si", 0.5258, 0.6738, 0.5807], ["Si", 0.8575, 0.8094, 0.7513], ["O", 0.9681, 0.6498, 0.8518], ["Si", 0.6137, 0.6766, 0.4933], ["O", 0.059, 0.6668, 0.4606], ["O", 0.2157, 0.2295, 0.7431], ["O", 0.783, 0.471, 0.7293], ["O", 0.5607, 0.9804, 0.8305], ["O", 0.1345, 0.5248, 0.5423], ["O", 0.1384, 0.0034, 0.6953], ["O", 0.6454, 0.0953, 0.6816], ["O", 0.6598, 0.7594, 0.827], ["O", 0.7681, 0.973, 0.8697], ["Si", 0.1175, 0.9717, 0.8296], ["O", 0.7369, 0.9953, 0.5655], ["Y", 0.2776, 0.0549, 0.764], ["O", 0.6279, 0.6128, 0.6079], ["Y", 0.9595, 0.444, 0.8429], ["O", 0.9668, 0.4398, 0.4863], ["O", 0.9324, 0.6896, 0.5323], ["O", 0.0898, 0.0316, 0.7841], ["Si", 0.3445, 0.276, 0.6377], ["O", 0.8555, 0.0918, 0.7199], ["O", 0.8471, 0.5167, 0.6188], ["O", 0.3366, 0.3241, 0.5918], ["O", 0.829, 0.0952, 0.9485], ["O", 0.6119, 0.161, 0.8753], ["Si", 0.628, 0.6856, 0.9395], ["O", 0.1348, 0.8009, 0.575], ["Si", 0.1835, 0.4666, 0.6746], ["O", 0.2029, 0.7961, 0.7231], ["O", 0.3454, 0.796, 0.6629], ["O", 0.5645, 0.3765, 0.8915], ["O", 0.7667, 0.4893, 0.8091], ["O", 0.7461, 0.8845, 0.6387], ["O", 0.4585, 0.3885, 0.9698], ["Si", 0.1863, 0.8435, 0.5285], ["Y", 0.6641, 0.3281, 0.8317], ["Si", 0.5038, 0.1012, 0.675], ["O", 0.0527, 0.3546, 0.7912], ["Si", 0.4827, 0.6669, 0.7693], ["O", 0.7607, 0.6713, 0.6701], ["Y", 0.0054, 0.5957, 0.5856], ["O", 0.2884, 0.2494, 0.8993], ["O", 0.3198, 0.7722, 0.9257], ["Si", 0.9775, 0.754, 0.4921], ["O", 0.2299, 0.6016, 0.6778], ["O", 0.1292, 0.0145, 0.6147], ["O", 0.6501, 0.6565, 0.9879], ["O", 0.4185, 0.5931, 0.8085], ["O", 0.8789, 0.3411, 0.9776], ["Si", 0.6766, 0.0599, 0.8477], ["Si", 0.3769, 0.4525, 0.8087], ["Y", 0.3209, 0.4504, 0.5434], ["O", 0.978, 0.8369, 0.7256], ["O", 0.601, 0.7235, 0.541], ["O", 0.5073, 0.5854, 0.4858], ["O", 0.3686, 0.392, 0.4762], ["O", 0.885, 0.8322, 0.461], ["O", 0.4636, 0.7983, 0.8683], ["Si", 0.7476, 0.5622, 0.7666], ["Si", 0.0909, 0.7224, 0.8551], ["O", 0.461, 0.0718, 0.5411], ["O", 0.857, 0.8902, 0.7921], ["O", 0.6571, 0.4573, 0.6633], ["Y", 0.7509, 0.259, 0.9263], ["Si", 0.1558, 0.3522, 0.7576], ["O", 0.8409, 0.672, 0.7644], ["O", 0.0804, 0.1345, 0.9763], ["O", 0.5377, 0.8038, 0.9458], ["O", 0.4745, 0.2324, 0.6551], ["Y", 0.4285, 0.2793, 0.7434], ["O", 0.4313, 0.0932, 0.7181], ["O", 0.2873, 0.1393, 0.4843], ["O", 0.3926, 0.1693, 0.7982], ["O", 0.2697, 0.1581, 0.6494], ["O", 0.2555, 0.9633, 0.5354], ["O", 0.5248, 0.5844, 0.9249], ["O", 0.9292, 0.8613, 0.9635], ["O", 0.3008, 0.381, 0.6704], ["Y", 0.394, 0.1243, 0.8648], ["Si", 0.7826, 0.134, 0.6806], ["O", 0.1825, 0.9413, 0.9515], ["Y", 0.9449, 0.3329, 0.6286], ["O", 0.4217, 0.9483, 0.4772], ["O", 0.4956, 0.3832, 0.7994], ["Si", 0.5464, 0.8388, 0.8272], ["O", 0.0957, 0.7955, 0.8996], ["O", 0.7944, 0.2821, 0.6777], ["O", 0.6246, 0.0851, 0.463], ["Y", 0.8196, 0.7909, 0.8571], ["O", 0.8264, 0.3279, 0.8694], ["O", 0.7338, 0.1404, 0.8102], ["O", 0.4677, 0.9929, 0.6445], ["O", 0.278, 0.4823, 0.9287], ["O", 0.6103, 0.6105, 0.7592], ["Si", 0.0559, 0.4105, 0.5241], ["O", 0.0725, 0.8145, 0.6524], ["O", 0.3964, 0.6576, 0.7297], ["O", 0.2582, 0.9971, 0.835], ["O", 0.0237, 0.0247, 0.862], ["O", 0.4207, 0.9939, 0.9147], ["Si", 0.7052, 0.379, 0.7018], ["O", 0.9345, 0.9083, 0.5946], ["Si", 0.2358, 0.378, 0.8936], ["O", 0.1625, 0.3244, 0.5107], ["O", 0.0912, 0.8302, 0.8221], ["O", 0.1162, 0.4289, 0.7169], ["Si", 0.2968, 0.7101, 0.6989], ["O", 0.258, 0.7474, 0.5016], ["Y", 0.3626, 0.6182, 0.8802], ["O", 0.0462, 0.2013, 0.6575], ["Si", 0.1419, 0.1004, 0.6554], ["O", 0.2032, 0.6416, 0.851], ["Si", 0.7251, 0.5629, 0.6392], ["O", 0.6115, 0.3124, 0.7293], ["O", 0.6272, 0.1739, 0.9771], ["Si", 0.8098, 0.9741, 0.6065], ["O", 0.4183, 0.5894, 0.5717], ["O", 0.064, 0.8683, 0.5017], ["Si", 0.0948, 0.8647, 0.6998], ["Si", 0.4669, 0.8516, 0.6459], ["O", 0.7323, 0.7017, 0.9088], ["O", 0.4734, 0.8031, 0.7853], ["Si", 0.0688, 0.8889, 0.6087], ["O", 0.6212, 0.8102, 0.4729], ["O", 0.488, 0.8032, 0.5995], ["Si", 0.7071, 0.8019, 0.6766], ["O", 0.6864, 0.4376, 0.9538], ["O", 0.565, 0.8003, 0.6777], ["Y", 0.9007, 0.0754, 0.7829], ["Y", 0.9893, 0.0081, 0.9293], ["Si", 0.1814, 0.8021, 0.9402], ["O", 0.8336, 0.0957, 0.6341], ["O", 0.3236, 0.4361, 0.8547], ["Si", 0.5541, 0.4426, 0.9346], ["O", 0.1407, 0.7085, 0.9743], ["O", 0.9771, 0.3789, 0.5647], ["O", 0.2829, 0.4235, 0.7725], ["O", 0.75, 0.8478, 0.7212], ["Y", 0.5986, 0.9552, 0.5231], ["Si", 0.4359, 0.8587, 0.9146], ["O", 0.7331, 0.6243, 0.4729], ["O", 0.1007, 0.3955, 0.8836], ["Si", 0.3552, 0.0409, 0.5102]]}, "structure_after_r2scan": {"lattice_angstrom": [[11.336, 0.0, 0.0], [0.0, 11.336, 0.0], [0.0, 0.0, 32.22]], "sites_fractional": [["Ga", 0.9709, 0.9493, 0.4321], ["Ga", 0.2433, 0.2812, 0.4635], ["Ga", 0.9931, 0.5174, 0.4377], ["Ga", 0.2197, 0.7242, 0.446], ["Ga", 0.4975, 0.0147, 0.4308], ["Ga", 0.7017, 0.2023, 0.4322], ["Ga", 0.4622, 0.4826, 0.4449], ["Ga", 0.7422, 0.7534, 0.4389], ["As", 0.1268, 0.3745, 0.4029], ["As", 0.365, 0.1456, 0.396], ["As", 0.1358, 0.8707, 0.3957], ["As", 0.3597, 0.6193, 0.3985], ["As", 0.6136, 0.3749, 0.4004], ["As", 0.8734, 0.1169, 0.3986], ["As", 0.619, 0.8726, 0.3932], ["As", 0.8665, 0.6268, 0.3915], ["Ga", 0.0058, 0.2537, 0.3545], ["Ga", 0.2587, 0.0093, 0.3522], ["Ga", 0.0006, 0.7471, 0.3511], ["Ga", 0.2437, 0.4933, 0.3529], ["Ga", 0.4969, 0.2479, 0.3513], ["Ga", 0.7456, 0.9945, 0.3503], ["Ga", 0.4925, 0.744, 0.3524], ["Ga", 0.7456, 0.495, 0.3522], ["As", 0.125, 0.125, 0.3079], ["As", 0.375, 0.375, 0.3079], ["As", 0.125, 0.625, 0.3079], ["As", 0.375, 0.875, 0.3079], ["As", 0.625, 0.125, 0.3079], ["As", 0.875, 0.375, 0.3079], ["As", 0.625, 0.625, 0.3079], ["As", 0.875, 0.875, 0.3079], ["Ga", 0.0, 0.0, 0.2639], ["Ga", 0.25, 0.25, 0.2639], ["Ga", 0.0, 0.5, 0.2639], ["Ga", 0.25, 0.75, 0.2639], ["Ga", 0.5, 0.0, 0.2639], ["Ga", 0.75, 0.25, 0.2639], ["Ga", 0.5, 0.5, 0.2639], ["Ga", 0.75, 0.75, 0.2639], ["As", 0.125, 0.375, 0.2199], ["As", 0.375, 0.125, 0.2199], ["As", 0.125, 0.875, 0.2199], ["As", 0.375, 0.625, 0.2199], ["As", 0.625, 0.375, 0.2199], ["As", 0.875, 0.125, 0.2199], ["As", 0.625, 0.875, 0.2199], ["As", 0.875, 0.625, 0.2199], ["Ga", 0.0, 0.25, 0.1759], ["Ga", 0.25, 0.0, 0.1759], ["Ga", 0.0, 0.75, 0.1759], ["Ga", 0.25, 0.5, 0.1759], ["Ga", 0.5, 0.25, 0.1759], ["Ga", 0.75, 0.0, 0.1759], ["Ga", 0.5, 0.75, 0.1759], ["Ga", 0.75, 0.5, 0.1759], ["As", 0.125, 0.125, 0.1319], ["As", 0.375, 0.375, 0.1319], ["As", 0.125, 0.625, 0.1319], ["As", 0.375, 0.875, 0.1319], ["As", 0.625, 0.125, 0.1319], ["As", 0.875, 0.375, 0.1319], ["As", 0.625, 0.625, 0.1319], ["As", 0.875, 0.875, 0.1319], ["Ga", 0.9964, 0.0018, 0.091], ["Ga", 0.251, 0.2507, 0.0855], ["Ga", 0.0077, 0.5018, 0.0845], ["Ga", 0.2477, 0.7518, 0.0867], ["Ga", 0.4965, 0.0038, 0.0861], ["Ga", 0.7493, 0.2506, 0.092], ["Ga", 0.4964, 0.5056, 0.088], ["Ga", 0.7558, 0.749, 0.0853], ["As", 0.144, 0.3812, 0.0365], ["As", 0.3656, 0.1236, 0.0379], ["As", 0.1161, 0.8805, 0.048], ["As", 0.3728, 0.6235, 0.0379], ["As", 0.6303, 0.3781, 0.0508], ["As", 0.8753, 0.1318, 0.0499], ["As", 0.6436, 0.9023, 0.0424], ["As", 0.8793, 0.6175, 0.0387], ["Ga", 0.9967, 0.2513, 0.0038], ["Ga", 0.1924, 0.0301, 0.9997], ["Ga", 0.9984, 0.7601, 0.9995], ["Ga", 0.304, 0.4663, 0.9853], ["Ga", 0.5149, 0.2527, 0.0063], ["Ga", 0.7415, 0.0622, 0.9955], ["Ga", 0.5345, 0.7448, 0.014], ["Ga", 0.7787, 0.4526, 0.0017], ["O", 0.0793, 0.465, 0.6373], ["Si", 0.5263, 0.6566, 0.5825], ["Si", 0.861, 0.8013, 0.7517], ["O", 0.968, 0.6424, 0.8525], ["Si", 0.6144, 0.6624, 0.4972], ["O", 0.0586, 0.6656, 0.4602], ["O", 0.2173, 0.2209, 0.7427], ["O", 0.7877, 0.4595, 0.7317], ["O", 0.5632, 0.9723, 0.8312], ["O", 0.1265, 0.523, 0.5427], ["O", 0.1314, 0.0027, 0.6943], ["O", 0.6408, 0.0871, 0.6788], ["O", 0.6613, 0.7511, 0.8277], ["O", 0.7689, 0.9652, 0.8712], ["Si", 0.1178, 0.9642, 0.8295], ["O", 0.7283, 0.988, 0.5681], ["Y", 0.2756, 0.045, 0.7625], ["O", 0.5955, 0.5985, 0.6209], ["Y", 0.9596, 0.4354, 0.8427], ["O", 0.9628, 0.4387, 0.4852], ["O", 0.9281, 0.6879, 0.5311], ["O", 0.0892, 0.0227, 0.7839], ["Si", 0.3412, 0.2747, 0.6373], ["O", 0.8496, 0.0782, 0.7196], ["O", 0.8273, 0.5061, 0.6198], ["O", 0.3373, 0.3225, 0.5912], ["O", 0.8292, 0.0932, 0.9489], ["O", 0.6127, 0.1542, 0.8754], ["Si", 0.6266, 0.6809, 0.9403], ["O", 0.1371, 0.7985, 0.5741], ["Si", 0.1764, 0.4635, 0.6743], ["O", 0.2128, 0.8022, 0.7188], ["O", 0.3534, 0.7771, 0.6566], ["O", 0.5645, 0.3704, 0.8916], ["O", 0.7638, 0.4848, 0.8103], ["O", 0.765, 0.8668, 0.6396], ["O", 0.4585, 0.3853, 0.9703], ["Si", 0.188, 0.8397, 0.5278], ["Y", 0.6637, 0.3199, 0.8308], ["Si", 0.4985, 0.0923, 0.6728], ["O", 0.0542, 0.344, 0.7912], ["Si", 0.4836, 0.6611, 0.7679], ["O", 0.752, 0.6577, 0.6742], ["Y", 0.9866, 0.5861, 0.5842], ["O", 0.2907, 0.2431, 0.8981], ["O", 0.319, 0.7664, 0.9254], ["Si", 0.9779, 0.7525, 0.4916], ["O", 0.2217, 0.5983, 0.6801], ["O", 0.1304, 0.011, 0.6137], ["O", 0.648, 0.6522, 0.9887], ["O", 0.4173, 0.5864, 0.8065], ["O", 0.8783, 0.338, 0.978], ["Si", 0.6785, 0.052, 0.8486], ["Si", 0.3752, 0.4463, 0.8076], ["Y", 0.3151, 0.451, 0.5432], ["O", 0.9836, 0.8264, 0.7262], ["O", 0.6271, 0.6556, 0.547], ["O", 0.498, 0.5862, 0.4859], ["O", 0.3625, 0.3896, 0.4762], ["O", 0.8833, 0.8314, 0.4615], ["O", 0.4638, 0.7911, 0.8681], ["Si", 0.7486, 0.5555, 0.7673], ["Si", 0.0907, 0.7152, 0.8554], ["O", 0.453, 0.0854, 0.5383], ["O", 0.8599, 0.8828, 0.7924], ["O", 0.6496, 0.4412, 0.6698], ["Y", 0.7489, 0.255, 0.9261], ["Si", 0.1558, 0.3433, 0.7569], ["O", 0.8435, 0.6638, 0.7648], ["O", 0.0797, 0.1307, 0.9769], ["O", 0.5368, 0.7993, 0.9458], ["O", 0.4696, 0.228, 0.6562], ["Y", 0.4324, 0.2656, 0.7438], ["O", 0.4288, 0.0806, 0.7164], ["O", 0.271, 0.1331, 0.4816], ["O", 0.3959, 0.1559, 0.7967], ["O", 0.266, 0.1571, 0.649], ["O", 0.2573, 0.9595, 0.5346], ["O", 0.5238, 0.5795, 0.9254], ["O", 0.9289, 0.8576, 0.9635], ["O", 0.2946, 0.3804, 0.6689], ["Y", 0.3951, 0.1164, 0.8638], ["Si", 0.7791, 0.123, 0.6802], ["O", 0.1812, 0.9358, 0.9517], ["Y", 0.9374, 0.3284, 0.6283], ["O", 0.4213, 0.9529, 0.4762], ["O", 0.4927, 0.374, 0.7998], ["Si", 0.548, 0.8307, 0.8273], ["O", 0.0945, 0.7884, 0.8999], ["O", 0.7942, 0.271, 0.6793], ["O", 0.6263, 0.0907, 0.4618], ["Y", 0.8204, 0.783, 0.8583], ["O", 0.8256, 0.321, 0.869], ["O", 0.7369, 0.1316, 0.8113], ["O", 0.4608, 0.9869, 0.6409], ["O", 0.279, 0.4752, 0.9278], ["O", 0.6116, 0.6033, 0.7585], ["Si", 0.0499, 0.4095, 0.5234], ["O", 0.0684, 0.8134, 0.6511], ["O", 0.4002, 0.6569, 0.7275], ["O", 0.2584, 0.9901, 0.8343], ["O", 0.0253, 0.0171, 0.8621], ["O", 0.4194, 0.9878, 0.9142], ["Si", 0.7085, 0.364, 0.7063], ["O", 0.9368, 0.9084, 0.591], ["Si", 0.2368, 0.3714, 0.8926], ["O", 0.1557, 0.3217, 0.5111], ["O", 0.0924, 0.8226, 0.8223], ["O", 0.1123, 0.4194, 0.7166], ["Si", 0.3003, 0.7062, 0.6959], ["O", 0.2581, 0.7426, 0.5009], ["Y", 0.3631, 0.6118, 0.8798], ["O", 0.0418, 0.1978, 0.6556], ["Si", 0.1388, 0.0979, 0.654], ["O", 0.2031, 0.6346, 0.8514], ["Si", 0.7096, 0.5493, 0.6443], ["O", 0.6223, 0.2935, 0.7358], ["O", 0.6264, 0.1701, 0.9778], ["Si", 0.8111, 0.9643, 0.6066], ["O", 0.4075, 0.59, 0.5722], ["O", 0.0652, 0.8656, 0.5012], ["Si", 0.0945, 0.862, 0.6982], ["Si", 0.4716, 0.8449, 0.6412], ["O", 0.7323, 0.6957, 0.91], ["O", 0.4761, 0.7964, 0.7851], ["Si", 0.0692, 0.8861, 0.607], ["O", 0.6224, 0.8042, 0.486], ["O", 0.5039, 0.7981, 0.5948], ["Si", 0.7094, 0.7933, 0.6774], ["O", 0.6852, 0.4327, 0.9539], ["O", 0.5684, 0.8078, 0.6758], ["Y", 0.9009, 0.0685, 0.7821], ["Y", 0.9881, 0.0046, 0.9293], ["Si", 0.1807, 0.7967, 0.9402], ["O", 0.8325, 0.0859, 0.6343], ["O", 0.3217, 0.431, 0.8536], ["Si", 0.5533, 0.4377, 0.9346], ["O", 0.1407, 0.7038, 0.9747], ["O", 0.9675, 0.3818, 0.5641], ["O", 0.2822, 0.4157, 0.7714], ["O", 0.7521, 0.8389, 0.7221], ["Y", 0.5969, 0.9748, 0.5215], ["Si", 0.4352, 0.8525, 0.9142], ["O", 0.7231, 0.6151, 0.469], ["O", 0.1009, 0.3871, 0.8835], ["Si", 0.3487, 0.0433, 0.5083]]}, "definitions": "The barrier for holes is the channel's valence edge less the insulator's, and that for electrons is the insulator's conduction edge less the channel's. By our own rule, the glass's valence edge passes over one filled level for every 20 anions, which in oxides usually puts it 0.2 to 0.7 eV under the highest, and with nitrogen can put it further. Its conduction edge passes over up to as many empty levels that are spread over fewer than ten atoms.", "run_times": ["r²SCAN and HSE06 on the channel's crystal in our DFT code (8 atoms): 46 s on 16 vCPUs (Intel Xeon).", "melt, quench and vibrations of the glass with PET-MAD, 6 runs (114 atoms): 1,018 to 1,078 s each on 4 vCPUs (Intel Xeon).", "r²SCAN relaxation of the glass in our DFT code, 6 runs (114 atoms): 362 to 572 s each on 16 vCPUs (AMD EPYC, Intel Xeon).", "levels of the glass in our DFT code, once with HSE06 and twice with dielectric-dependent PBE0, 6 runs (114 atoms): 192 to 746 s each on 16 vCPUs (AMD EPYC, Intel Xeon).", "melt and quench of the insulator on the channel with PET-MAD, 10 runs (234 atoms): 440 to 1,219 s each on 16 vCPUs (AMD EPYC, Intel Xeon).", "r²SCAN relaxation of the stack in our DFT code, 10 runs (234 atoms): 242 to 496 s each on 16 vCPUs (AMD EPYC, Intel Xeon)."]}